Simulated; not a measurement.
{"formula": "NaTlF4", "space_group": "P3_121", "property": "electric field gradients and quadrupole couplings", "method": {"name": "r²SCAN", "program": "dft", "known_error": "In our tests on 74 crystals, 83 quadrupole couplings of various elements lay typically 10% from the measured ones, and within 25% four times in five, though small ones can be far off."}, "notes": ["The gradients are for atoms at rest. Vzz is the tensor's principal value of largest size. A coupling is the size of eQVzz/h, for the isotope's tabulated quadrupole moment Q (Stone, IAEA, INDC(NDS)-0833, 2021). A site's number counts its element's sites in the structure's order.", "Spin–orbit coupling is left out, which can move the gradients at and beside Tl. In our tests it moved some heavy elements' by next to nothing, and Bi's in Bi₂Se₃ by over half.", "We haven't compared a gradient at Tl1 and Tl2 with measurement, so the known error doesn't cover it.", "The remaining notes are on the crystal's structure and ground state.", "The gap of a halide in r²SCAN is typically 25 to 35% too narrow, by our tests."], "caution": "Some of these results are doubtful; see the notes after them.", "values": {"sites": {"Na": {"Vzz_1e21_V_per_m2": 0.3, "asymmetry": 0.63, "Vzz_axis": "at 72° to its shortest bond (to F)", "isotope": "23Na", "quadrupole_coupling_size_MHz": 0.766, "highest_NQR_line_MHz": 0.407}, "Tl1": {"Vzz_1e21_V_per_m2": 12.2, "asymmetry": 0.25}, "Tl2": {"Vzz_1e21_V_per_m2": -24.5, "asymmetry": 0.09}, "F1": {"Vzz_1e21_V_per_m2": -5.6, "asymmetry": 0.74}, "F2": {"Vzz_1e21_V_per_m2": 8.29, "asymmetry": 0.74}, "F3": {"Vzz_1e21_V_per_m2": -7.02, "asymmetry": 0.99}, "F4": {"Vzz_1e21_V_per_m2": 13.2, "asymmetry": 0.02}}}, "structure": {"cell": {"a": 7.622, "c": 9.476}, "sites": [["Na", "6c", 0.1703, 0.5023, 0.3227], ["Tl", "3a", 0.1733, 0, "1/3"], ["Tl", "3a", 0.66, 0, "1/3"], ["F", "6c", 0.0051, 0.155, 0.4148], ["F", "6c", 0.0208, 0.6902, 0.4207], ["F", "6c", 0.1466, 0.4822, 0.5732], ["F", "6c", 0.1845, 0.4881, 0.072]], "relaxed_in": "r²SCAN", "starting_structure": "a calculated one from the Materials Cloud three-dimensional crystals database, as copied in the data set Massive Atomic Diversity"}, "ground_state": {"method": "r²SCAN", "program": "dft", "energy_above_hull_meV_per_atom": 0, "magnetic_order": "none"}, "notes_on_the_results": {"notes": ["Where the asymmetry is near 1, Vzz's sign and axis say little."]}, "run_times": {"this_property": ["r²SCAN single point with electric field gradients (36 atoms, 100 k-points): 15 s on 16 vCPUs (AMD EPYC)."]}}